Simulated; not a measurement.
{"formula": "KIn2WF8", "space_group": "C2/m", "property": "a calculation that gave no result", "of": {"calculation": "magnetocrystalline anisotropy", "settings": {"functional": "r2SCAN", "self-consistent": false}}, "method": {"name": "magnetocrystalline anisotropy, for the crystal as relaxed in r²SCAN+U (U = 3 eV on W)", "program": "dft"}, "notes": ["The remaining notes are on the crystal's structure and ground state.", "The gap in r²SCAN+U may be too narrow, but a U on Mo or W can also open a gap in a crystal that is really a metal.", "The magnetic orders were compared without spin–orbit coupling, which is strong on W, and can change which is lowest.", "r²SCAN+U can choose the wrong magnetic order, or give one to a crystal that really has none."], "caution": "The crystal's structure or ground state is in some doubt; see the notes after the results.", "structure": {"cell": {"a": 7.874, "b": 7.783, "c": 6.857, "beta": 97.63}, "sites": [["K", "2a", 0, 0, 0], ["In", "4i", 0.4874, 0, 0.7317], ["W", "2c", 0, 0, 0.5], ["F", "4g", 0, 0.3397, 0], ["F", "4i", 0.2034, 0, 0.721], ["F", "8j", 0.1065, 0.1747, 0.3531]], "relaxed_in": "r²SCAN+U (U = 3 eV on W)", "starting_structure": "a calculated one from the Alexandria database"}, "ground_state": {"method": "r²SCAN+U", "program": "dft", "energy_above_hull_meV_per_atom": 175, "magnetic_order": "antiferromagnetic", "kind_of_order_is_decided_in_this_method": false}, "notes_on_the_results": {"notes": ["The anisotropy is not settled, since r²SCAN loses the gap that the crystal has in its ground state; and since the spins' response to spin–orbit coupling could not be solved in second variation. The finest k-mesh has 100 points, with a smearing of 0.1 eV.", "The remaining notes are on the crystal's structure and ground state.", "The crystal's relaxation began in space group P-1 with 12 atoms in the primitive cell, and ended within 0.03 Å of the higher symmetry of space group C2/m.", "Started from a learned potential's guess instead, DFT relaxes the crystal into another form, with space group P-1 and 20.39 Å³ per atom, which is 5 meV per atom lower, and which the energy above the hull doesn't count.", "The lowest calculated mixture of competing phases rests on the fitted energy of W, with which that metal's compounds are usually off by 0.1 eV for each of its atoms, and seldom by over 0.3. Alloys and other metal-rich compounds of W are left out in r²SCAN+U, and one of them might lower the mixture."]}, "run_times": {"this_calculation": ["r²SCAN single point with force-theorem magnetic anisotropy, stopped by an error (24 atoms, 48 k-points, spin-polarised): 1.8 min on 16 vCPUs (Intel Xeon).", "r²SCAN single point, 2 runs (24 atoms, spin-polarised): 16 s (48 k-points) and 99 s (100 k-points) on 16 vCPUs.", "pymatgen, Ewald sums of magnetic dipoles: 1 s on 4 vCPUs (Intel Xeon).", "Together these used 59 vCPU-minutes."]}}